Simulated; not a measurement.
{"formula": "GdVB4", "space_group": "Pbam", "property": "orbital make-up of the electronic states", "method": {"name": "r²SCAN, with Löwdin's projections of the states", "program": "our DFT code", "known_error": "In our tests on 61 crystals, our DFT code and VASP agreed within 0.05 eV on a centre and 1 point on a share nine times in ten, but another choice of orbitals often changes a share by 10 to 60% of itself, and typically moves a centre by 0.1 eV, or by 0.3 for an early metal's d and 0.7 for a metal's p."}, "notes": ["Our DFT code projects the states on free atoms' orbitals, made orthogonal by Löwdin's method, and our own script averages over energy, so counts and shares are approximate.", "A shell's centre is the mean energy of the middle 80% of its filled states, over all its element's atoms, and its marks are the means around their 10% and 90% points. Its count includes its share of the bonds, so a formally empty shell has one too.", "r²SCAN puts Gd's filled 4f states about 3 eV too high, and its empty ones too low.", "Energies are from the Fermi level, and states are counted down to −12 eV, or −17 for Gd 5d, V 3d and B 2p. A shell may have gaps between its marks, so its centre is a mean and needn't be a level. Weight in a distant band can pull a mark far out, and the centre too.", "Densities of states are of both spins, and are converged to about 5%, except beside narrow peaks and in dips. Those at the Fermi level are averaged over about 0.1 eV, so beside a steep edge they take in its tail.", "The rest of the states lies in shells that aren't named, such as most elements' outer s, or in no orbital, as between the atoms. Most metals' empty p shells aren't projected on, so their neighbours' counts and shares take in part of that weight.", "The d shell of Gd is wide enough to take in part of the neighbours' states, so its weight in the filled states and at the Fermi level can be too high.", "These states are calculated without spin–orbit coupling, which would split Gd 4f.", "The remaining notes are on the crystal's structure and ground state.", "r²SCAN can choose the wrong magnetic order in a metal."], "caution": "The crystal's structure or ground state is in some doubt; see the notes after the results.", "structure": {"cell": {"a": 6.027, "b": 11.67, "c": 3.466}, "sites": [["Gd", "4g", 0.1235, 0.1515, 0], ["V", "4g", 0.1259, 0.4177, 0], ["B", "4h", 0.0236, 0.6911, 0.5], ["B", "4h", 0.114, 0.5469, 0.5], ["B", "4h", 0.1374, 0.9673, 0.5], ["B", "4h", 0.2162, 0.8149, 0.5]], "relaxed_in": "r²SCAN", "starting_structure": "a calculated one from the Materials Project"}, "values": {"filled_shells": {"Gd 5d": {"electrons_per_atom": 2.2, "centre_eV": -3.56, "lower_mark_eV": -9.2, "upper_mark_eV": -0.7}, "Gd 4f": {"electrons_per_atom": 7.0, "centre_eV": -4.05, "lower_mark_eV": -4.2, "upper_mark_eV": -3.8}, "V 3d": {"electrons_per_atom": 3.7, "centre_eV": -2.14, "lower_mark_eV": -6.2, "upper_mark_eV": -0.4}, "B 2p": {"electrons_per_atom": 2.5, "centre_eV": -3.94, "lower_mark_eV": -8.7, "upper_mark_eV": -1.5}}, "states_at_the_fermi_level_per_eV_per_atom": 0.21, "mean_states_per_eV_per_atom_in_ranges_from_the_fermi_level": {"−1.5 to 0 eV": 0.34, "−0.3 to 0 eV": 0.2, "0 to 0.3 eV": 0.26, "0 to 1.5 eV": 0.29}, "shares_at_the_fermi_level_percent": {"V 3d": 57, "B 2p": 20, "Gd 5d": 16, "Gd 4f": 3, "the rest": 4}, "states_at_the_fermi_level_per_eV_per_atom_of_its_element": {"Gd 5d": 0.19, "Gd 4f": 0.036, "V 3d": 0.71, "B 2p": 0.062}}, "ground_state": {"method": "r²SCAN", "program": "our DFT code", "energy_above_hull_meV_per_atom": 7, "magnetic_order": "ferromagnetic", "kind_of_order_is_decided_in_this_method": false}, "notes_on_the_results": {"notes": ["Within 1.5 eV of the Fermi level the density of states, per eV and atom and averaged over about 0.1 eV, is highest (0.50) at the upper end of that range. Within 1.5 eV of the Fermi level it is lowest (0.11) at +0.70 eV.", "The remaining notes are on the crystal's structure and ground state.", "The magnetic order is undecided, since the lowest states are too close to rank with confidence."]}, "run_times": {"this_property": ["Our DFT code, r²SCAN single point with density of states (24 atoms, 180 k-points, 1,254-point k-mesh for the density of states, spin-polarised): 1.9 min on 16 vCPUs (AMD EPYC)."]}}